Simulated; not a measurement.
{"formula": "Cd2I3Br", "space_group": "Pmm2", "property": "spin–orbit splittings at the band edges", "method": {"name": "r²SCAN with spin–orbit coupling", "program": "dft", "known_error": "In our tests on 11 semiconductors with no atom heavier than tellurium, r²SCAN's split-off energies were typically 5% under the measured ones (in Carrier and Wei, arXiv:cond-mat/0403409), while its gaps are usually too narrow, and its spin splittings have had only one test against measurement (Sakano et al., arXiv:1205.3005)."}, "notes": ["The bands, and so the gap, were made self-consistent with spin–orbit coupling, with no atom moved.", "The remaining notes are on the crystal's structure and ground state.", "The gap of a halide in r²SCAN+rVV10 is typically 25 to 35% too narrow, by our tests.", "With spin–orbit coupling a gap in r²SCAN+rVV10 is usually too narrow, so it needn't be nearer the real one than the gap without."], "structure": {"cell": {"a": 4.312, "b": 4.38, "c": 12.226}, "sites": [["Cd", "1a", 0, 0, 0], ["Cd", "1d", 0.5, 0.5, 0.4797], ["I", "1b", 0, 0.5, 0.3345], ["I", "1b", 0, 0.5, 0.858], ["I", "1c", 0.5, 0, 0.6231], ["Br", "1c", 0.5, 0, 0.1242]], "relaxed_in": "r²SCAN+rVV10", "starting_structure": "a calculated one from the Open Quantum Materials Database"}, "values": {"r²SCAN_gap_without_the_coupling_eV": 2.47, "r²SCAN_gap_with_the_coupling_eV": 2.24, "valence_top_at": "Γ", "conduction_bottom_at": "Γ", "valence_spin_splitting_meV": 0, "valence_spin_splitting_coefficient_α_eV_Å": 0.06, "conduction_spin_splitting_meV": 0, "conduction_spin_splitting_coefficient_α_eV_Å": 0.13}, "ground_state": {"method": "r²SCAN+rVV10", "program": "dft", "energy_above_hull_meV_per_atom": 48, "magnetic_order": "none"}, "notes_on_the_results": {"notes": ["Without the coupling, neither edge is a threefold level that lies clear of the other bands, so no split-off energy is given.", "Spins at the valence edge: the band's two branches lie within 1 meV of each other. Near Γ they part by 2αk, with a linear coefficient α of 0.06 eV Å along [0 1 0], under 0.05 along [1 0 0], and next to nothing at right angles to both. The spins circle round the point at right angles to k, in Rashba's pattern. Their component along any one axis makes up at most 82% of their squared length, with each direction of k weighted by its splitting squared. Rashba's pattern makes up 89% of the spins' squared length, with the same weights.", "Spins at the conduction edge: the band's two branches lie within 1 meV of each other. Near Γ they part by 2αk, with a linear coefficient α of 0.13 eV Å along [0 1 0], 0.09 along [1 0 0], and next to nothing at right angles to both. The spins circle round the point at right angles to k, in Rashba's pattern. Their component along any one axis makes up at most 69% of their squared length, with each direction of k weighted by its splitting squared. Rashba's pattern makes up 96% of the spins' squared length, with the same weights."]}, "run_times": {"this_property": ["r²SCAN single point, 2 runs (6 atoms): 13 s (36 k-points) and 20 s (196 k-points) on 4 vCPUs (Intel Xeon).", "r²SCAN single point with band energies, 2 runs (6 atoms, 36 k-points): 27 s (bands at 21 k-points) and 37 s (bands at 84 k-points) on 4 vCPUs (Intel Xeon).", "r²SCAN+SOC single point with band energies (6 atoms, 36 k-points, with a search for the band edges over many further k-points): 45 s on 16 vCPUs (Intel Xeon).", "Together these used 18 vCPU-minutes."]}}